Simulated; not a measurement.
{"formula": "Sc2Ru3Ga3", "space_group": "Pmmm", "property": "relaxed structure and formation energy", "method": {"name": "r²SCAN", "program": "dft", "known_error": "On alloys and other crystals with few anions or none in our tests, it missed measured formation enthalpies by 0.05 eV per atom and volumes by 1.5% on average. Its competing phases and elements may have used any of our builds. Put on one zero, their energies agreed within 0.13 meV per atom in nine of ten, but about one magnetic run in fifty ended in another state."}, "notes": ["A learned potential took the relaxation's first steps, and DFT finished it. No distortion of lower symmetry was looked for, except any that an order of spins or orbitals brings, so the crystal may be unstable against one.", "The hull is built from a list of measured and predicted phases of these elements, in the same method. Most of those were relaxed by a learned potential and then loosely by DFT, which in a few left the potential's cell as it was.", "In our tests the cohesive energies of 22 transition metals missed by 0.4 eV per atom on average, and a compound carries its elements' errors in proportion.", "The states at the Fermi level are averaged over about 0.1 eV.", "A label such as Ru1 counts that element's sites, in the structure's order.", "The formation energy is relative to hcp Sc (ferromagnetic in r²SCAN, unlike the real metal; the moments lower that metal by about 40 meV per Sc atom), hcp Ru and α-Ga.", "Our list of phases has no other structure of this formula, so none was compared."], "values": {"formation_energy_eV_per_atom": -0.493, "energy_above_hull_meV_per_atom": 100, "cohesive_energy_eV_per_atom": 4.93, "band_gap_eV": 0.0, "states_at_fermi_level_per_eV_per_atom": 0.47, "unenhanced_sommerfeld_coefficient_mJ_per_K2_per_mol_of_atoms": 1.1, "density_g_per_cm3": 8.17, "volume_Å3_per_atom": 15.31, "magnetic_order": "none", "dimensions_of_bonding": 3, "is_polar": false, "nearest_neighbours_Å": {"Ru–Ga": 2.62, "Sc–Ru": 2.66, "Sc–Ga": 2.76}, "neighbours": {"Sc": "6 Ru (2 at 2.66, 2 at 2.67 and 2 at 2.77 Å), 6 Ga (2 at 2.76 and 4 at 3.03 Å) and 2 Sc at 3.16 and 3.50 Å", "Ru1": "4 Ga at 2.63 Å, 4 Sc at 2.66 Å and 4 Ru at 3.03 Å", "Ru2": "4 Ga at 2.62 Å, 4 Sc at 2.67 Å and 4 Ru at 3.03 Å", "Ru3": "4 Sc at 2.77 Å and 8 Ga (4 at 2.80 and 4 at 3.03 Å)", "Ga1": "4 Sc at 2.76 Å, 4 Ga at 2.82 Å and 4 Ru at 3.03 Å", "Ga2": "6 Ru (2 at 2.62, 2 at 2.63 and 2 at 2.80 Å), 3 Ga (2 at 2.82 and 1 at 3.02 Å) and 4 Sc at 3.03 Å"}, "lowest_mixture_of_other_formulas": [{"formula": "ScRuGa", "space_group": "P-62m", "share_of_atoms": 0.625, "formation_energy_eV_per_atom": -0.665, "structure_is_by_analogy": true}, {"formula": "ScRu3Ga2", "space_group": "P-3m1", "share_of_atoms": 0.25, "formation_energy_eV_per_atom": -0.488, "structure_is_by_analogy": true}, {"formula": "RuGa2", "space_group": "Fddd", "share_of_atoms": 0.125, "formation_energy_eV_per_atom": -0.439, "structure_is_from": "the Materials Project"}], "energy_above_that_mixture_meV_per_atom": 100}, "structure": {"cell": {"a": 4.267, "b": 4.309, "c": 6.66}, "sites": [["Sc", "2q", 0, 0, 0.2376], ["Ru", "1b", 0.5, 0, 0], ["Ru", "1e", 0, 0.5, 0], ["Ru", "1g", 0, 0.5, 0.5], ["Ga", "1d", 0.5, 0, 0.5], ["Ga", "2t", 0.5, 0.5, 0.227]], "relaxed_in": "r²SCAN", "before_relaxation": {"source": "a calculated one from the Alexandria database", "space_group": "Pmmm", "cell": {"a": 4.296, "b": 4.341, "c": 6.735}, "sites": [["Sc", "2q", 0, 0, 0.2373], ["Ru", "1b", 0.5, 0, 0], ["Ru", "1e", 0, 0.5, 0], ["Ru", "1g", 0, 0.5, 0.5], ["Ga", "1d", 0.5, 0, 0.5], ["Ga", "2t", 0.5, 0.5, 0.2279]]}}, "notes_on_the_results": {"notes": ["No lower state came from starting with parallel or opposed spins."]}, "run_times": {"relaxation_and_ground_state": ["The learned potential PET-MAD, first guess at the structure, which DFT may not use (8 atoms): 13 s on 4 vCPUs (AMD EPYC).", "r²SCAN single point, 8 runs (8 atoms): from 8 s (256 k-points, light settings) to 21 s (280 k-points, spin-polarised, light settings) on 4 vCPUs (Intel Xeon), summing to 1.8 min.", "r²SCAN single point, 5 runs (16 atoms, spin-polarised, light settings): from 7 s (128 k-points) to 19 s (140 k-points) on 16 vCPUs, summing to 66 s.", "r²SCAN relaxation (8 atoms, 294 k-points, 6 steps): 8 s on 16 vCPUs (AMD EPYC).", "r²SCAN single point with band energies (8 atoms, 392 k-points, bands at 318 k-points): 29 s on 16 vCPUs (Intel Xeon).", "Together these used 36 vCPU-minutes."]}}